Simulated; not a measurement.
{"formula": "Sr3Zn4", "space_group": "Immm", "property": "relaxed structure and formation energy", "method": {"name": "r²SCAN", "program": "dft", "known_error": "On alloys and other crystals with few anions or none in our tests, it missed measured formation enthalpies by 0.05 eV per atom and volumes by 1.5% on average. Its competing phases and elements may have used one too. Put on one zero, their energies agreed within 0.13 meV per atom in nine of ten, but about one magnetic run in fifty ended in another state."}, "notes": ["A learned potential took the relaxation's first steps, and DFT finished it. No distortion of lower symmetry was looked for, except any that an order of spins or orbitals brings, so the crystal may be unstable against one.", "The hull is built from a list of measured and predicted phases of these elements, in the same method. Most of those were relaxed by a learned potential and then loosely by DFT, which in a few left the potential's cell as it was.", "The states at the Fermi level are averaged over about 0.1 eV.", "A label such as Sr1 counts that element's sites, in the structure's order.", "The formation energy is relative to fcc Sr (ferromagnetic in r²SCAN, unlike the real metal; the moments lower it by about 8 meV per atom) and hcp Zn."], "caution": "Some of these results are doubtful; see the notes after them.", "values": {"formation_energy_eV_per_atom": -0.218, "energy_above_hull_meV_per_atom": 2, "cohesive_energy_eV_per_atom": 1.83, "band_gap_eV": 0.0, "states_at_fermi_level_per_eV_per_atom": 0.9, "unenhanced_sommerfeld_coefficient_mJ_per_K2_per_mol_of_atoms": 2.13, "density_g_per_cm3": 4.33, "volume_Å3_per_atom": 28.76, "magnetic_order": "none", "dimensions_of_bonding": 3, "is_polar": false, "nearest_neighbours_Å": {"Zn–Zn": 2.53, "Sr–Zn": 3.25}, "neighbours": {"Sr1": "12 Zn (4 at 3.41 and 8 at 3.43 Å)", "Sr2": "7 Zn (2 at 3.25, 4 at 3.36 and 1 at 3.70 Å) and 4 Sr at 4.14 Å", "Zn1": "3 Zn (1 at 2.53 and 2 at 2.63 Å) and 6 Sr (2 at 3.25 and 4 at 3.43 Å)", "Zn2": "2 Zn at 2.63 Å (120° apart) and 7 Sr (4 at 3.36, 2 at 3.41 and 1 at 3.70 Å)"}, "lowest_mixture_of_other_formulas": [{"formula": "SrZn", "space_group": "Pnma", "share_of_atoms": 0.571, "formation_energy_eV_per_atom": -0.201, "structure_is_from": "the Materials Project"}, {"formula": "SrZn2", "space_group": "Imma", "share_of_atoms": 0.429, "formation_energy_eV_per_atom": -0.246, "structure_is_from": "the Materials Project"}], "energy_above_that_mixture_meV_per_atom": 2}, "structure": {"cell": {"a": 4.557, "b": 4.462, "c": 19.8}, "sites": [["Sr", "2a", 0, 0, 0], ["Sr", "4j", 0.5, 0, 0.1832], ["Zn", "4i", 0, 0, 0.4361], ["Zn", "4j", 0.5, 0, 0.3699]], "relaxed_in": "r²SCAN", "before_relaxation": {"source": "a guess, made by putting other elements into another crystal's structure, and relaxing or resizing it with learned potentials", "space_group": "Immm", "cell": {"a": 4.433, "b": 4.529, "c": 19.987}, "sites": [["Sr", "2a", 0, 0, 0], ["Sr", "4j", 0.5, 0, 0.183], ["Zn", "4i", 0, 0, 0.4364], ["Zn", "4j", 0.5, 0, 0.3706]]}}, "notes_on_the_results": {"notes": ["Learned potentials relaxed some other structures of this formula and put them higher, and DFT didn't calculate them, so one may still be lower. The nearest is in space group Cmcm, and is estimated to lie about 15 meV per atom higher.", "The relaxed crystal is itself among the listed phases, one built by analogy with a form of Sr₃Ga₄.", "No lower state came from starting with parallel spins. The first, coarse run had moments, which died in the relaxation."]}, "run_times": {"relaxation_and_ground_state": ["The learned potential PET-MAD, first guess at the structure, which DFT may not use (7 atoms): 10 s on 4 vCPUs (AMD EPYC).", "r²SCAN single point, 5 runs (7 atoms): from 10 s (48 k-points, spin-polarised) to 27 s (160 k-points, spin-polarised, light settings) on 4 vCPUs (AMD EPYC), summing to 90 s.", "r²SCAN relaxation, 3 runs (7 atoms): from 16 s (480 k-points, 5 steps) to 35 s (200 k-points, spin-polarised, 6 steps) on 16 vCPUs (AMD EPYC), summing to 76 s.", "r²SCAN single point with band energies (7 atoms, 243 k-points, bands at 220 k-points): 11 s on 16 vCPUs (AMD EPYC).", "Together these used 30 vCPU-minutes."]}}